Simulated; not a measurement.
{"formula": "In6S7", "space_group": "P2_1/m", "property": "formation and cohesive energy", "units": {"formation energy": "eV per atom", "cohesive energy": "eV per atom"}, "notes": ["The measured volume is a single paper's, mostly at room temperature, and other papers' can differ from it by 1 or 2%.", "These energies are for 0 K, without zero-point motion, and without spin–orbit coupling unless their method names it.", "The starting structure is a measured one from the Crystallography Open Database, with 26 atoms in the primitive cell.", "A method without structure_from relaxed the crystal itself. Its time sums all of its runs on this crystal, with any search of magnetic orders. A method with structure_from starts from that ground state, whose runs its time leaves out, and so does one with relaxed_again_from, which then relaxes the crystal by its own method. Runs on elements and free atoms, which many crystals share, are mostly left out too. Machines differ, so like runs' times can differ severalfold. K-points are counted before symmetry."], "calculated": {"the local density approximation": [{"method": "LDA", "program": "our DFT code", "notes": ["Its PAW files were made for PBE, and in tests two programs' LDA formation energies typically differed by 0.01 eV per atom, and by 0.02 in oxides."], "values": {"formation energy": -0.568}, "volume_above_measured_percent": -4.6, "vCPU_hours": 0.72, "longest_run": "Our DFT code, LDA relaxation (26 atoms, 36 k-points, 10 steps): 41 s on 16 vCPUs (Intel Xeon)"}], "GGAs": [{"method": "BLYP", "program": "our DFT code", "values": {"formation energy": -0.526}, "volume_above_measured_percent": 15.3, "vCPU_hours": 0.47, "longest_run": "Our DFT code, BLYP single point (26 atoms, 16 k-points, spin-polarised): 35 s on 4 vCPUs (AMD EPYC)"}, {"method": "PBE", "program": "VASP 6.6.1", "values": {"formation energy": -0.516}, "volume_above_measured_percent": 5.6}, {"method": "PBE", "program": "our DFT code", "values": {"formation energy": -0.522}, "volume_above_measured_percent": 5.7, "vCPU_hours": 0.46, "longest_run": "Our DFT code, PBE relaxation (26 atoms, 36 k-points, 11 steps): 42 s on 16 vCPUs (Intel Xeon)"}, {"method": "PBEsol", "program": "our DFT code", "values": {"formation energy": -0.55}, "volume_above_measured_percent": -1.3, "vCPU_hours": 0.47, "longest_run": "Our DFT code, PBEsol single point with band energies (26 atoms, 48 k-points, bands at 82 k-points): 37 s on 16 vCPUs (Intel Xeon)"}, {"method": "PBEsol", "program": "VASP 6.6.1", "values": {"formation energy": -0.547}, "volume_above_measured_percent": -1.3}, {"method": "revPBE", "program": "our DFT code", "values": {"formation energy": -0.471}, "volume_above_measured_percent": 9.7, "vCPU_hours": 0.74, "longest_run": "Our DFT code, revPBE single point with band energies (26 atoms, 40 k-points, bands at 97 k-points): 69 s on 16 vCPUs (Intel Xeon)"}, {"method": "RPBE", "program": "our DFT code", "values": {"formation energy": -0.468}, "volume_above_measured_percent": 11.3, "vCPU_hours": 0.41, "longest_run": "Our DFT code, RPBE single point (26 atoms, 16 k-points, spin-polarised): 35 s on 4 vCPUs (AMD EPYC)"}], "GGAs with dispersion forces": [{"method": "BEEF-vdW", "program": "VASP 6.6.1", "values": {"formation energy": -0.542}, "volume_above_measured_percent": 8.0}, {"method": "optB86b-vdW", "program": "VASP 6.6.1", "values": {"formation energy": -0.585}, "volume_above_measured_percent": 1.3}, {"method": "optB88-vdW", "program": "VASP 6.6.1", "values": {"formation energy": -0.603}, "volume_above_measured_percent": 3.8}, {"method": "PBE+D3", "program": "our DFT code", "values": {"formation energy": -0.578}, "volume_above_measured_percent": -0.1, "vCPU_hours": 0.68, "longest_run": "Our DFT code, PBE+D3 relaxation (26 atoms, 36 k-points, 11 steps): 66 s on 16 vCPUs (Intel Xeon)"}, {"method": "rev-vdW-DF2", "program": "VASP 6.6.1", "values": {"formation energy": -0.581}, "volume_above_measured_percent": 1.9}, {"method": "revPBE+D3", "program": "our DFT code", "values": {"formation energy": -0.605}, "volume_above_measured_percent": -1.8, "vCPU_hours": 0.58, "longest_run": "Our DFT code, revPBE+D3 single point with band energies (26 atoms, 48 k-points, bands at 101 k-points): 37 s on 16 vCPUs (Intel Xeon)"}, {"method": "rVV10", "program": "VASP 6.6.1", "values": {"formation energy": -0.572}, "volume_above_measured_percent": 5.7}, {"method": "vdW-DF-cx", "program": "VASP 6.6.1", "values": {"formation energy": -0.577}, "volume_above_measured_percent": -0.7}, {"method": "vdW-DF2", "program": "VASP 6.6.1", "values": {"formation energy": -0.59}, "volume_above_measured_percent": 15.6}, {"method": "vdW-DF3-opt2", "program": "VASP 6.6.1", "values": {"formation energy": -0.584}, "volume_above_measured_percent": 1.1}], "meta-GGAs": [{"method": "LAK", "program": "VASP 6.6.1", "values": {"formation energy": -0.791}, "volume_above_measured_percent": 8.8}, {"method": "MS2", "program": "VASP 6.6.1", "values": {"formation energy": -0.582}, "volume_above_measured_percent": 1.3}, {"method": "revTPSS", "program": "VASP 6.6.1", "notes": ["In our tests this functional took one or more elements, which it isn't run on, to energies that seem too low by over 0.1 eV per atom. A compound could do the same."], "values": {"formation energy": -0.546}, "volume_above_measured_percent": 0.5}, {"method": "r²SCAN", "program": "our DFT code", "values": {"formation energy": -0.707, "cohesive energy": 3.4}, "volume_above_measured_percent": 2.5, "vCPU_hours": 0.4, "longest_run": "Our DFT code, r²SCAN single point with band energies (26 atoms, 48 k-points, bands at 81 k-points): 25 s on 16 vCPUs (AMD EPYC)"}, {"method": "r²SCAN", "program": "VASP 6.6.1", "values": {"formation energy": -0.709, "cohesive energy": 3.39}, "volume_above_measured_percent": 2.5}, {"method": "r²SCAN", "program": "ABINIT 10.8.3", "values": {"formation energy": -0.709}, "volume_above_measured_percent": 2.6}, {"method": "r²SCAN+D3", "program": "our DFT code", "values": {"formation energy": -0.724}, "volume_above_measured_percent": 0.1, "vCPU_hours": 0.68, "longest_run": "Our DFT code, r²SCAN+D3 relaxation (26 atoms, 36 k-points, 10 steps): 42 s on 16 vCPUs (Intel Xeon)"}, {"method": "r²SCAN+D4", "program": "our DFT code", "values": {"formation energy": -0.723}, "volume_above_measured_percent": 0.9, "vCPU_hours": 0.49, "longest_run": "Our DFT code, r²SCAN+D4 relaxation (26 atoms, 36 k-points, 9 steps): 38 s on 16 vCPUs (Intel Xeon)"}, {"method": "r²SCAN+rVV10", "program": "our DFT code", "values": {"formation energy": -0.719, "cohesive energy": 3.6}, "volume_above_measured_percent": 0.2, "vCPU_hours": 0.44, "longest_run": "Our DFT code, r²SCAN+rVV10 single point with band energies (26 atoms, 48 k-points, bands at 82 k-points): 2.3 min on 4 vCPUs (Intel Xeon Platinum 8124M)"}, {"method": "SCAN", "program": "VASP 6.6.1", "values": {"formation energy": -0.682}, "volume_above_measured_percent": 1.8}], "hybrid functionals": [{"method": "B3LYP", "program": "our DFT code", "values": {"formation energy": -0.629}, "volume_above_measured_percent": 10.4, "vCPU_hours": 3.5, "longest_run": "Our DFT code, B3LYP relaxation (26 atoms, 18 k-points, 10 steps): 3.8 min on 32 vCPUs (AMD EPYC)"}, {"method": "HSE06", "program": "our DFT code", "values": {"formation energy": -0.616}, "volume_above_measured_percent": 2.9, "vCPU_hours": 3.3, "longest_run": "Our DFT code, HSE06 relaxation (26 atoms, 18 k-points, 9 steps): 3.9 min on 32 vCPUs (AMD EPYC)"}, {"method": "HSE06", "program": "VASP 6.6.1", "values": {"formation energy": -0.619}, "volume_above_measured_percent": 2.8}, {"method": "HSE06+D3", "program": "our DFT code", "values": {"formation energy": -0.67}, "volume_above_measured_percent": -3.3, "vCPU_hours": 2.3, "longest_run": "Our DFT code, HSE06+D3 relaxation (26 atoms, 18 k-points, 10 steps): 77 s on 32 vCPUs (AMD EPYC)"}, {"method": "HSEsol", "program": "our DFT code", "values": {"formation energy": -0.638}, "volume_above_measured_percent": -1.4, "vCPU_hours": 8.5, "longest_run": "Our DFT code, HSEsol relaxation (26 atoms, 18 k-points, 8 steps): 8.8 min on 32 vCPUs (AMD EPYC)"}, {"method": "PBE0", "program": "our DFT code", "values": {"formation energy": -0.636}, "volume_above_measured_percent": 2.8, "vCPU_hours": 3.2, "longest_run": "Our DFT code, PBE0 relaxation (26 atoms, 18 k-points, 9 steps): 3.7 min on 32 vCPUs (Intel Xeon)"}, {"method": "r²SCAN0", "program": "our DFT code", "values": {"formation energy": -0.756}, "volume_above_measured_percent": 1.4, "vCPU_hours": 2.8, "longest_run": "Our DFT code, r²SCAN0 relaxation (26 atoms, 18 k-points, 8 steps): 2.4 min on 32 vCPUs (AMD EPYC)"}, {"method": "r²SCANh", "program": "our DFT code", "values": {"formation energy": -0.726}, "volume_above_measured_percent": 2.1, "vCPU_hours": 2.1, "longest_run": "Our DFT code, r²SCANh relaxation (26 atoms, 18 k-points, 8 steps): 95 s on 32 vCPUs (Intel Xeon)"}]}, "without_a_value": [{"methods": ["AM05 in VASP"], "why": "It ran, and gave no value of this that we count. Its report says: Elemental S couldn't be calculated in AM05, so there is no formation energy."}, {"methods": ["r²SCAN-L in VASP"], "why": "Our set-up doesn't run it."}, {"methods": ["OFR2 in VASP"], "why": "Our set-up doesn't run it."}], "notes_on_the_results": {"notes_on_several_methods": [{"methods": ["PBE+D3", "revPBE+D3", "rVV10", "r²SCAN+D3", "r²SCAN+D4", "HSE06+D3"], "note": "Its formation energy is from fcc In (space group Fm-3m, not its usual form) and orthorhombic S₈ (space group Fddd)."}]}}